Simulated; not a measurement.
{"formula": "SrAg2Te2", "space_group": "P-3m1", "property": "relaxed structure and formation energy", "method": {"name": "r²SCAN+rVV10", "program": "dft", "known_error": "On compounds with a large volume per atom in our tests, it missed measured formation enthalpies by 0.06 eV per atom and volumes by 1.7% on average. Its competing phases and elements may have used one too. Put on one zero, their energies agreed within 0.13 meV per atom in nine of ten, but about one magnetic run in fifty ended in another state."}, "notes": ["A learned potential took the relaxation's first steps, and DFT finished it. No distortion of lower symmetry was looked for, except any that an order of spins or orbitals brings, so the crystal may be unstable against one.", "The values with spin–orbit coupling rest on a further run, with no atom moved. All the others leave it out.", "The hull is built from a list of measured and predicted phases of these elements, in the same method. Most of those were relaxed by a learned potential and then loosely by DFT, which in a few left the potential's cell as it was.", "In our tests the cohesive energies of 22 transition metals missed by 0.4 eV per atom on average, and a compound carries its elements' errors in proportion.", "r²SCAN+rVV10 puts Cu's and Ag's filled d levels too high, so such a compound's gap is typically 0.6 to 1.1 eV too narrow, and can close.", "With spin–orbit coupling a gap in r²SCAN+rVV10 is usually too narrow, so it needn't be nearer the real one than the gap without."], "caution": "Some of these results are doubtful; see the notes after them.", "values": {"formation_energy_eV_per_atom": -0.844, "energy_above_hull_meV_per_atom": 21, "cohesive_energy_eV_per_atom": 3.5, "band_gap_eV": 1.38, "gap_is_direct": true, "least_direct_gap_eV": 1.38, "density_g_per_cm3": 6.43, "volume_Å3_per_atom": 28.84, "magnetic_order": "none", "formation_energy_with_spin_orbit_eV_per_atom": -0.836, "band_gap_with_spin_orbit_eV": 1.17, "least_direct_gap_with_spin_orbit_eV": 1.17, "dimensions_of_bonding": 3, "is_polar": false, "nearest_neighbours_Å": {"Ag–Te": 2.86, "Sr–Te": 3.29}, "neighbours": {"Ag": "4 Te (1 at 2.86 and 3 at 2.87 Å) and 3 Ag at 3.27 Å [AgTe₄ tetrahedron]", "Sr": "6 Te at 3.29 Å [SrTe₆ octahedron]", "Te": "4 Ag (1 at 2.86 and 3 at 2.87 Å) and 3 Sr at 3.29 Å"}, "shortest_distances_of_other_pairs_Å": {"Ag–Sr": 3.96}, "lowest_mixture_of_other_formulas": [{"formula": "Ag2Te", "space_group": "P2_1/c", "share_of_atoms": 0.6, "formation_energy_eV_per_atom": -0.081, "structure_is_from": "the Materials Project"}, {"formula": "SrTe", "space_group": "Fm-3m", "share_of_atoms": 0.4, "formation_energy_eV_per_atom": -2.04, "structure_is_from": "the Materials Project"}], "energy_above_that_mixture_meV_per_atom": 21}, "structure": {"cell": {"a": 4.661, "c": 7.665}, "sites": [["Ag", "2d", "1/3", "2/3", 0.3789], ["Sr", "1a", 0, 0, 0], ["Te", "2d", "1/3", "2/3", 0.7525]], "relaxed_in": "r²SCAN+rVV10", "before_relaxation": {"source": "a calculated one from the Open Quantum Materials Database", "space_group": "P-3m1", "cell": {"a": 4.715, "c": 7.673}, "sites": [["Ag", "2d", "1/3", "2/3", 0.3721], ["Sr", "1a", 0, 0, 0], ["Te", "2d", "1/3", "2/3", 0.7513]]}}, "notes_on_the_results": {"notes": ["In a separate calculation of its elastic constants at 0 K, a strain lowered the structure's energy, so it came out mechanically unstable. These values are for it undistorted.", "The formation energy is relative to fcc Ag, fcc Sr (ferromagnetic in r²SCAN+rVV10, unlike the real metal; the moments lower it by about 8 meV per atom) and trigonal Te.", "Learned potentials relaxed some other structures of this formula and put them higher, and DFT didn't calculate them, so one may still be lower. The nearest is in space group Pnma, and is estimated to lie about 35 meV per atom higher.", "The relaxed crystal is itself among the listed phases, one from OQMD.", "No moments survive from a start with parallel spins.", "The band gap is direct, at Γ."]}, "run_times": {"relaxation_and_ground_state": ["The learned potential PET-MAD, first guess at the structure, which DFT may not use (5 atoms): 12 s on 4 vCPUs (Intel Xeon).", "r²SCAN+rVV10 single point, 3 runs (5 atoms): from 7 s (75 k-points) to 10 s (320 k-points) on 4 vCPUs (AMD EPYC), summing to 27 s.", "r²SCAN+rVV10 relaxation (5 atoms, 75 k-points, 5 steps): 12 s on 4 vCPUs (AMD EPYC).", "r²SCAN+rVV10 single point with band energies, 2 runs (5 atoms, 75 k-points): 6 s (bands at 7 k-points) and 10 s (bands at 68 k-points) on 4 vCPUs (AMD EPYC).", "r²SCAN+rVV10+SOC single point with band energies (5 atoms, 75 k-points, bands at 8 k-points): 10 s on 4 vCPUs (AMD EPYC).", "r²SCAN+rVV10+SOC single point with band energies (5 atoms, 75 k-points, with a search for the band edges over many further k-points): 6 s on 16 vCPUs (AMD EPYC).", "Together these used 6.7 vCPU-minutes."]}}